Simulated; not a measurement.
{"formula": "CaNi3PdB", "space_group": "P6/mmm", "property": "electric field gradients and quadrupole couplings", "method": {"name": "r²SCAN", "program": "our DFT code", "known_error": "In our tests on 74 crystals, 83 quadrupole couplings of various elements lay typically 10% from the measured ones, and within 25% four times in five, though small ones can be far off."}, "notes": ["The gradients are for atoms at rest. Vzz is the tensor's principal value of largest size. A coupling is the size of eQVzz/h, for the isotope's tabulated quadrupole moment Q (Stone, IAEA, INDC(NDS)-0833, 2021). A site's number counts its element's sites in the structure's order.", "The gradient at Pd is what is left of large parts that cancel. In our repeats of gradients over 0.3 × 10²¹ V/m² that passed our other checks, our DFT code's and VASP's sizes differed by over a quarter at 3 of 36 sites of Pd and 12 of 55 of Pt.", "The gradient at Ni is less sure than the known error says. In our repeats of gradients over 0.3 × 10²¹ V/m² that passed our other checks, our DFT code's and VASP's sizes differed by over a quarter at 17 of 48 sites of Ni and 12 of 44 of Ir, against 4% of all others."], "caution": "Some of these results are doubtful; see the notes after them.", "structure": {"cell": {"a": 5.07, "c": 7.04}, "sites": [["Ca", "1a", 0, 0, 0], ["Ca", "1b", 0, 0, 0.5], ["Ni", "6i", 0.5, 0, 0.3076], ["Pd", "2c", "1/3", "2/3", 0], ["B", "2d", "1/3", "2/3", 0.5]], "relaxed_in": "r²SCAN", "starting_structure": "a calculated one from the Open Quantum Materials Database"}, "values": {"sites": {"Ca1": {"Vzz_1e21_V_per_m2": 3.39, "asymmetry": 0.0, "isotope": "43Ca", "quadrupole_coupling_size_MHz": 3.35, "highest_NQR_line_MHz": 0.717}, "Ca2": {"Vzz_1e21_V_per_m2": 3.82, "asymmetry": 0.0, "isotope": "43Ca", "quadrupole_coupling_size_MHz": 3.77, "highest_NQR_line_MHz": 0.808}, "Ni": {"Vzz_1e21_V_per_m2": -3.07, "asymmetry": 0.32, "isotope": "61Ni", "quadrupole_coupling_size_MHz": 12.0, "highest_NQR_line_MHz": 6.12}, "Pd": {"Vzz_1e21_V_per_m2": -5.35, "asymmetry": 0.0, "isotope": "105Pd", "quadrupole_coupling_size_MHz": 85.3, "highest_NQR_line_MHz": 25.6}, "B": {"Vzz_1e21_V_per_m2": -0.57, "asymmetry": 0.0, "Vzz_axis": "along c", "isotope": "11B", "quadrupole_coupling_size_MHz": 0.558, "highest_NQR_line_MHz": 0.279}}}, "ground_state": {"method": "r²SCAN", "program": "our DFT code", "energy_above_hull_meV_per_atom": 9, "magnetic_order": "none"}, "notes_on_the_results": {"notes": ["By Löwdin's projections, B's p orbital along the axis of Vzz holds 1.02 electrons, and the two across it 0.90 each on average. These counts move charge from anions to cations, so they compare only between sites with like neighbours, and to about 0.03 electron. In our tests an imbalance of under 0.2 electron followed the gradient poorly.", "At Ca1, Ca2, Ni and Pd, a coarser mesh of k-points may change the gradient by up to a quarter, or by 0.04 × 10²¹ V/m² where it is small."]}, "run_times": {"this_property": ["Our DFT code, r²SCAN single point with electric field gradients (12 atoms, 1,521 k-points): 12 s on 16 vCPUs (AMD EPYC).", "Our DFT code, r²SCAN single point with electric field gradients (12 atoms, 700 k-points): 20 s on 4 vCPUs (AMD EPYC).", "Our DFT code, r²SCAN single point (12 atoms, 700 k-points): 25 s on 4 vCPUs (AMD EPYC).", "Together these used 6.2 vCPU-minutes."]}}